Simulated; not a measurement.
{"formula": "RuAsSe", "space_group": "P2_1", "property": "point defect", "of": {"defect": "Se vacancy", "site": ["Se", "2a", 0.3461, 0.8808, 0.8799]}, "method": {"name": "DD-RSH-CAM supercell at one k-point, with the atoms held where r²SCAN left them after a search in PBEsol, and corrected for its size", "program": "VASP 6.6.1, with our DFT code for the band gap and the permittivities, and pydefect 0.10.1 for the correction", "known_error": "Seven anion vacancies' levels were 0.2 eV from measured ones on average."}, "notes": ["Each charge's spin was chosen at a k-point that splits degenerate levels, and in PBEsol unless another came close there, so a higher one may be the true one."], "caution": "Some of these results are doubtful; see the notes after them.", "structure": {"cell": {"a": 6.12, "b": 6.09, "c": 6.201, "beta": 112.98}, "sites": [["Ru", "2a", 0.2243, 0, 0.4571], ["Ru", "2a", 0.2247, 0.4985, 0.9591], ["As", "2a", 0.1553, 0.1397, 0.0737], ["As", "2a", 0.3501, 0.6332, 0.3758], ["Se", "2a", 0.1603, 0.3748, 0.5672], ["Se", "2a", 0.3461, 0.8808, 0.8799]], "relaxed_in": "r²SCAN", "starting_structure": "a calculated one from the Open Quantum Materials Database"}, "values": {"host_band_gap_eV": 1.52, "stable_charges": null, "transition_levels": [{"charges": "0/-1", "above_valence_band_eV": 0.8, "below_conduction_band_eV": 0.72}, {"charges": "-1/-2", "above_valence_band_eV": 1.04, "below_conduction_band_eV": 0.49}, {"charges": "-2/-3", "above_valence_band_eV": null, "below_conduction_band_eV": null}]}, "ground_state": {"method": "r²SCAN", "program": "our DFT code", "energy_above_hull_meV_per_atom": 33, "magnetic_order": "none"}, "notes_on_the_results": {"notes": ["Charges from +2 to −4 were calculated, in a supercell of 72 atoms whose images lie 11.5 Å apart. There, at one mean-value k-point, away from Γ, VASP relaxed 21 defect structures with PBEsol, and then, with r²SCAN, the best at each charge that the defect held. A relaxation stops, often at its first step in the second functional, once it is predicted to gain under 4 meV more in the first or 8 meV in the second, and that gain is counted. One that runs out of steps may have up to 50 meV left. The size correction (after Kumagai and Oba) uses a static permittivity of 23 to 26 by axis. Of two sites it is on the one that is lowest at a charge of 0, by 0.73 eV in PBEsol. Its other charges were started only there, and on another site its levels may differ.", "VASP then ran DD-RSH-CAM on five of the defect's structures and on the perfect cell, with the atoms held. Those are the states that were stable in r²SCAN or might become so, and the hybrid hasn't tested any other charge. The valence-band top is the perfect cell's highest level, moved by r²SCAN's step from its k-point to the true top, and the gap of 1.5 eV is DD-RSH-CAM's by our DFT code. DD-RSH-CAM's share of exact exchange falls from 100% at short range to 6% at long range, which is the inverse of the crystal's electronic permittivity, and is half way between at 0.3 Å. Where a band edge is made of d levels whose shell isn't full, DD-RSH-CAM's gap can be far too wide: by 1 to 3 eV in the monoxides from MnO to NiO (Liu et al., 2020, J. Phys.: Condens. Matter 32, 015502). In our tests it is 0.7 eV too wide in TiO₂, whose shell is empty, and in LiCoO₂, whose cobalt has no moment, it is 6.5 eV where HSE06 gives 4.2.", "A carrier is widely spread in the hybrid. In so small a cell its exchange with itself and the size correction then make its level too deep, so that isn't settled.", "A charge of +2 isn't counted, since its last carriers are probably the band's own, which only so small a cell holds near the defect.", "As the Fermi level rises through the gap, the defect's charge seems to go from +2 to 0, then −1, then −2, then −3. (+2/0) isn't settled, and came out 0.25 eV above the valence-band top and 1.28 eV below the conduction-band bottom. It takes more than one electron at once, and there the charge +1 lies at most 0.25 eV higher (which is what a free hole adds to the charge of 0), so the size of any negative U isn't known. (0/−1) lies 0.80 eV above the valence-band top and 0.72 eV below the conduction-band bottom. (−1/−2) lies 1.04 eV above the valence-band top and 0.49 eV below the conduction-band bottom. (−2/−3) isn't settled, and came out 1.37 eV above the valence-band top and 0.15 eV below the conduction-band bottom.", "Counting from the valence-band top, the study from r²SCAN's energies, in HSE06's gap of 1.7 eV, has (0/−1) at 1.25 eV; (−1/−2) at 1.29 eV. That puts (0/−1) 0.44 eV and (−1/−2) 0.40 eV below HSE06's conduction-band bottom.", "At a charge of 0, its 3 nearest Ru (at first 2.52 to 2.55 Å away) move about 0.05 Å outwards, and its nearest As (at first 2.53 Å away) moves about 0.15 Å outwards. At a charge of −1, with one unpaired electron and 45% of the atoms' spin on two Ru, its 3 nearest Ru (at first 2.52 to 2.55 Å away) move about 0.05 Å outwards, and its nearest As (at first 2.53 Å away) moves about 0.1 Å inwards. At a charge of −2, with two unpaired electrons and 55% of the atoms' spin on two Ru, its 3 nearest Ru (at first 2.52 to 2.55 Å away) move about 0.05 Å outwards, and its nearest As (at first 2.53 Å away) moves about 0.25 Å inwards. At a charge of +2, its 3 nearest Ru (at first 2.52 to 2.55 Å away) move about 0.05 Å outwards, and its nearest As (at first 2.53 Å away) moves about 0.25 Å outwards. At a charge of −3, with one unpaired electron and 61% of the atoms' spin on two Ru, its 3 nearest Ru (at first 2.52 to 2.55 Å away) move about 0.05 Å outwards, and its nearest As (at first 2.53 Å away) moves about 0.3 Å inwards.", "At a charge of +2 and −3 a carrier has a wide orbital, which in so small a cell gains up to 0.10 eV too much by exchange with itself, so it may be bound that much less.", "This method has missed carriers that trap themselves on low-spin Co in its oxides, so it may miss one on Ru here, and a level near a band edge may in truth be deeper. That near the valence-band top, and at so high a charge, (+2/0) may not lie in the gap at all, given the error of the correction for the cell's size. That near the conduction-band bottom, and at so high a charge, (−2/−3) may not lie in the gap at all, given the error of the correction for the cell's size.", "The remaining notes are on the crystal's structure and ground state.", "The crystal lies 33 meV per atom above another structure of this formula, one from our own calculations in space group P2_1/c.", "At its size, the gap in r²SCAN is typically 20 to 40% too narrow, by our tests, and can be under half the real one."]}, "run_times": {"this_property": ["Our DFT code, r²SCAN DFPT permittivity and Born charges with their ground state (12 atoms, 5×5×5 k-mesh, further k-points of its own for the field's response): 1.7 min on 16 vCPUs (Intel Xeon).", "Our DFT code, RPA@r²SCAN dielectric matrix at one q-point with its ground state (12 atoms, 4 k-points, 887 empty bands, 150 eV screening cutoff): 54 s on 16 vCPUs (Intel Xeon).", "Our DFT code, DD-RSH-CAM single point (12 atoms, 72 k-points): 4.7 min on 16 vCPUs (Intel Xeon).", "Our DFT code, DD-RSH-CAM's screened stand-in single point with band energies (12 atoms, 72 k-points, bands at 6 k-points): 9.2 min on 16 vCPUs (Intel Xeon).", "Our DFT code, r²SCAN single point (12 atoms, 48 k-points): 19 s on 4 vCPUs (Intel Xeon).", "Our DFT code, HSE06 single point with band energies (12 atoms, 72 k-points, bands at 6 k-points): 4.7 min on 16 vCPUs (Intel Xeon).", "Our DFT code, r²SCAN single point with band energies (12 atoms, 96 k-points, bands at 4 k-points): 29 s on 4 vCPUs (Intel Xeon).", "Our DFT code, r²SCAN DFPT Γ-point phonons, permittivity and Born charges with their ground state (12 atoms, 5×5×5 k-mesh, further k-points of its own for the field's response): 3.1 min on 16 vCPUs (Intel Xeon).", "pydefect, finite-size charge corrections, 28 runs: 1 to 3 s each on 4 vCPUs, summing to 65 s.", "Its runs, timed or not, include those on the perfect crystal, and the semilocal search for the defect's structures."]}}